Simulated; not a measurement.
{"formula": "FrCrBr3", "space_group": "C2/m", "property": "effective masses", "method": {"name": "r²SCAN+U+rVV10 without spin–orbit coupling or phonons, as the bare bands' conductivity masses, averaged over each edge's carriers at 300 K", "program": "The DFT code and BoltzTraP2 26.3.1"}, "notes": ["A carrier's mass is the harmonic mean over directions.", "The distance to the next band is the least at one k-point, among the states within 0.1 eV of the edge.", "A density-of-states mass is that of one band with both spins which would hold as many carriers.", "The moments are held in their order, which a real crystal may have lost at 300 K. Another order, even of nearly the same energy, can halve or double a heavy mass.", "Values are capped at 50 mₑ. A heavier mass is only rough, and the interpolation's noise can make it far too light.", "These masses can depend strongly on the U, and with the same U two codes differed by a quarter in one of our tests. Real carriers in such a crystal may hop as small polarons, which are left out.", "Coordinates of k are in the reciprocal axes of the conventional cell.", "The remaining notes are on the crystal's structure and ground state.", "Nearly all the compounds of Fr from which the hull is built are copies of like elements' compounds, so a missing competing phase is likelier than usual.", "In our tests on five chlorides and bromides, the gap in r²SCAN with a U was up to 1.5 eV too narrow.", "r²SCAN+U+rVV10 can choose the wrong magnetic order, or give one to a crystal that really has none."], "caution": "Some of these results are doubtful; see the notes after them.", "structure": {"cell": {"a": 13.226, "b": 7.576, "c": 6.45, "beta": 92.34}, "sites": [["Fr", "4i", 0.3324, 0, 0.2473], ["Cr", "2a", 0, 0, 0], ["Cr", "2c", 0, 0, 0.5], ["Br", "4i", 0.1647, 0, 0.7183], ["Br", "8j", 0.0793, 0.2404, 0.236]], "relaxed_in": "r²SCAN+U+rVV10 (U = 1 eV on Cr)", "starting_structure": "a guess, made by putting other elements into another crystal's structure, with its cell estimated from like compounds, by learned potentials and a fit to DFT's volumes"}, "values": {"electron_mass_mₑ": 3.1, "electron_masses_by_direction_mₑ": {"along a": 1.9, "along b": 2.3, "normal to the ab plane": "over 50"}, "electron_density_of_states_mass_mₑ": 3.3, "effective_density_of_conduction_states_at_300_K_per_cm3": 1.5e+20, "conduction_bottom_at": "zone-boundary point k = (1, 0, −0.5)", "distance_to_the_next_conduction_band_of_its_spin_eV": 2.19, "distance_to_the_conduction_bottom_of_the_other_spin_eV": 0.12, "hole_mass_mₑ": 5.2, "hole_masses_by_direction_mₑ": {"along b": 1.8, "at 17° from c": "over 50", "at 17° from the normal to the bc plane": "over 50"}, "hole_density_of_states_mass_mₑ": 7.1, "effective_density_of_valence_states_at_300_K_per_cm3": 4.8e+20, "valence_top_at": "near k = (1, 0, −0.3)", "distance_to_the_next_valence_band_of_its_spin_eV": 1.05, "distance_to_the_valence_top_of_the_other_spin_eV": 0.12}, "ground_state": {"method": "r²SCAN+U+rVV10", "program": "dft", "energy_above_hull_meV_per_atom": 0, "magnetic_order": "ferrimagnetic"}, "notes_on_the_results": {"notes": ["The conduction band comes within 0.02 eV of its bottom at a point near k = (1, 0, −0.3) too.", "Electrons, whose edge lies at the zone-boundary point k = (1, 0, −0.5): 1.87 mₑ along a, 2.33 along b and 430 normal to the ab plane, with a harmonic mean of 3.11. Their band comes within 0.02 eV of that edge at a point near k = (1, 0, −0.3), where the gap counts as direct. Their density-of-states mass, that of one band with both spins which would hold as many carriers as all their valleys do, is 3.31 mₑ. At the edge's own wavevector, the next band of its spin lies 2.30 eV higher. Among the states within 0.1 eV of the edge, that vertical distance falls to about 2.19 eV. The other spin's edge lies about 0.12 eV higher.", "Holes, whose edge lies at a point near k = (1, 0, −0.3): 1.80 mₑ along b, 56 at 17° from c and 130 at 17° from the normal to the bc plane, with a harmonic mean of 5.16. Their density-of-states mass, that of one band with both spins which would hold as many carriers as all their valleys do, is 7.14 mₑ. At the edge's own wavevector, the next band of its spin lies 1.24 eV lower. Among the states within 0.1 eV of the edge, that vertical distance falls to about 1.05 eV. The other spin's edge lies about 0.12 eV lower.", "The gap of these bands, 1.11 eV, is well under HSE06's, 2.56, but HSE06 can overstate the gaps of such compounds, so either may be the nearer.", "The remaining notes are on the crystal's structure and ground state.", "Its opposed Cr moments are equal, as in an antiferromagnet, and it counts as ferrimagnetic only because no symmetry relates their sites."], "on_the_method": {"known_error": "We have no test on magnets or on bands as narrow as its electrons' and holes', whose masses depend strongly on the functional and the U, and whose real carriers often hop as small polarons."}}, "run_times": {"this_property": ["r²SCAN+U+rVV10 single point with band energies, 6 runs (10 atoms, 144 k-points, spin-polarised): from 21 s (bands at 2 k-points) to 98 s (bands at 320 k-points) on 16 vCPUs (Intel Xeon), summing to 6.2 min.", "BoltzTraP2, band interpolation and Boltzmann transport (10 atoms, 4 bands, 556 irreducible k-points): 5 s on 4 vCPUs (AMD EPYC).", "Together these used 1.7 vCPU-hours."]}}